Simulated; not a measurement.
{"formula": "C8H8Cu3Na2O16", "space_group": "P-1", "property": "magnetic ground state among collinear orders", "method": {"name": "r²SCAN+U+rVV10 (U = 3 eV on Cu)", "program": "dft", "known_error": "It can choose the wrong order, or give one to a crystal that really has none, and on three antiferromagnets of divalent Cu in our tests, r²SCAN with a U made the strongest coupling 1.3 to 1.9 times the measured one. Its competing phases and elements may have used any of our builds. Put on one zero, their energies agreed within 0.13 meV per atom in nine of ten, but about one magnetic run in fifty ended in another state."}, "notes": ["The moments are spins alone, and a site's is that within a sphere whose radius is about 0.4 of its atom's shortest bond.", "A label such as Cu1 counts that element's sites, in the structure's order.", "In our tests on ten oxides and oxychlorides of divalent Cu, the gap in r²SCAN with a U missed measured ones by 0.4 eV on average, and was from 1.0 too narrow to 0.4 too wide."], "caution": "Some of these results are doubtful; see the notes after them.", "values": {"magnetic_order": "ferrimagnetic", "kind_of_order_is_decided_in_this_method": false, "net_moment_μB_per_formula_unit": 1.0, "magnetisation_T": 0.028, "site_moments_μB": {"Cu1": 0.73, "Cu2": [0.7, -0.7], "O1": [0.05, -0.05], "O2": [0.05, -0.05], "O3": 0.04, "O4": [0.05, -0.05], "O5": 0.05, "O6": [0.05, -0.05]}, "list_of_orders": [{"order": "spins opposed in all of the Cu2–Cu2 pairs at 2.55 Å, none of the Cu1–Cu2 pairs at 3.68 Å and none of the Cu2–Cu2 pairs at 5.42 Å", "energy_meV_per_magnetic_atom": -18.8}, {"order": "spins opposed in all of the Cu2–Cu2 pairs at 2.55 Å, none of the Cu1–Cu2 pairs at 3.68 Å and all of the Cu2–Cu2 pairs at 5.42 Å", "energy_meV_per_magnetic_atom": -18.8}, {"order": "the ground state's order (spins opposed in all of the Cu2–Cu2 pairs at 2.55 Å and half of the Cu1–Cu2 pairs at 3.68 Å)", "energy_meV_per_magnetic_atom": -18.4}, {"order": "parallel spins", "energy_meV_per_magnetic_atom": 0}]}, "structure": {"cell": {"a": 7.543, "b": 7.492, "c": 8.66, "alpha": 112.27, "beta": 107.51, "gamma": 99.13}, "sites": [["Na", "2i", 0.4488, 0.2212, 0.4751], ["Cu", "1a", 0, 0, 0], ["Cu", "2i", 0.1156, 0.4635, 0.4184], ["H", "2i", 0.1713, 0.6836, 0.0494], ["H", "2i", 0.1821, 0.2313, 0.7534], ["H", "2i", 0.3605, 0.9809, 0.8512], ["H", "2i", 0.439, 0.4569, 0.1321], ["C", "2i", 0.1275, 0.3128, 0.6765], ["C", "2i", 0.2526, 0.8337, 0.7482], ["C", "2i", 0.265, 0.8287, 0.1695], ["C", "2i", 0.3237, 0.3732, 0.1557], ["O", "2i", -0.001, 0.3894, 0.7102], ["O", "2i", 0.0946, 0.7889, 0.7662], ["O", "2i", 0.1926, 0.2258, 0.016], ["O", "2i", 0.2007, 0.3214, 0.5651], ["O", "2i", 0.2077, 0.9842, 0.1866], ["O", "2i", 0.2979, 0.7273, 0.6235], ["O", "2i", 0.3381, 0.4354, 0.3165], ["O", "2i", 0.4192, 0.8371, 0.2801]], "relaxed_in": "r²SCAN+U+rVV10 (U = 3 eV on Cu)", "starting_structure": "a measured one from the Crystallography Open Database"}, "ground_state": {"method": "r²SCAN+U+rVV10", "program": "dft", "energy_above_hull_meV_per_atom": 152}, "notes_on_the_results": {"notes": ["By their coarse meshes of k-points, the list's energies can be several meV off.", "Its volume ends 6% smaller than in the measured structure from which it began.", "The lowest calculated mixture of competing phases rests on the fitted energy of Cu, with which that metal's compounds are usually off by 0.1 eV for each of its atoms, and seldom by over 0.3. Alloys and other metal-rich compounds of Cu are left out in r²SCAN+U+rVV10, and one of them might lower the mixture.", "The magnetic order is undecided, since the lowest states are too close to rank with confidence. One of them has opposed spins and no net moment, and the values are for another. Spins are opposed in all of the Cu2–Cu2 pairs at 2.56 Å and in half of the Cu1–Cu2 pairs at 3.68 Å.", "No state is clearly lower than this one, of those found from 18 collinear starts. The list's distances and energies, per Cu, are from rougher runs with fewer k-points, on the structure relaxed from parallel spins. With the two compared states relaxed and with the full k-points, this state lies 18.7 meV per Cu below parallel spins. The gap depends on the order: in r²SCAN+U+rVV10 and on the same k-points, another state, with opposed spins and no net moment, has a gap that is 0.10 eV wider. The list leaves out further states, from −18.2 up.", "The electrons with a U may settle in several states, and this is the lowest that a search found in this cell."]}}